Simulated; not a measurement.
{"material": "amorphous SiO₂/largely crystalline HfO₂ with an oxide layer of 75% Sr and 25% Mg", "family": "dipole layers between amorphous silica and largely crystalline hafnia", "design": {"dopant": "Mg", "codopant": "Sr", "share": 75}, "added_cations_1e14_per_cm2": {"Mg": 1.81, "Sr": 5.44}, "method": "Learned potentials made this structure. NEP89 quenched the two films, and PET-MAD relaxed them, and then, with every mass set to 25 u, melted the middle of the stack at 5000 K, held it at 3200 K for 4.5 ps, cooled it to 1400 K in 9 ps and then to 100 K, and relaxed it. r²SCAN at 500 eV (PAW, Γ point, dipole correction) then relaxed it for up to 12 steps, towards 0.12 eV/Å. Atoms tagged 0 stayed where the potentials put them, and those tagged 2 moved as one body. The undoped stacks' and crystalline oxides' values were calculated beforehand in the DFT code, with the same PAW files. A threshold shift is the vacuum step of a blank, which is the same stack with a layer of HfO₂, less this stack's.", "check_against_measurements": "This method missed its check: for six elements, differences between mean shifts were 0.32 V off, where 0.25 was allowed and predicting no change gives 0.44. That supports a large change's direction, and not its size. The other quantities are unchecked. Measured with Sr alone, in other stacks: the most negative of five caps of unknown dose (Kirsch et al., Applied Physics Letters, 2008), whose shifts were 0.25 to 0.6 V in size (Sivasubramani et al., VLSI Symposium 2007).", "limits": "There is no silicon channel, gate metal or fixed charge, and the layer was put at the interface by hand. The potentials have no explicit long-range electrostatics. PET-MAD's energies favour large dipoles more than r²SCAN's do, so it probably exaggerates differences between layers. The slab's free faces can set its gap. The melt's height is fixed by an assumed volume for each oxide, which the added thickness mostly repeats.", "note": "This is one small glass. Its step scatters from glass to glass by 0.6 to 1.2 V, depending on the layer, so only the mean of many is a prediction. A state's shares are as the DFT code divides it among the atoms, and another division would give other shares.", "zero_of_the_shifts": "The blank only adds HfO₂ to HfO₂, which should shift nothing, yet its vacuum step lies 0.26 ± 0.05 V from that of the stack with no layer, for an unknown cause. So the zero of these shifts is unsure by about that much, and those from the blank were mostly more negative than the measured ones.", "threshold_shift_of_all_cells_V": {"mean": -1.016, "standard_error": 0.078, "cells": 127, "mean_from_the_stack_with_no_layer": -0.744}, "r2SCAN": {"vacuum_step_hafnia_less_silica_eV": -0.028, "slab_gap_eV": 3.62, "highest_filled_state_shares": {"O": 0.95, "Si": 0.0, "Hf": 0.05, "Mg": 0.0, "Sr": 0.0}, "lowest_empty_state_shares": {"O": 0.6, "Si": 0.37, "Hf": 0.01, "Mg": 0.01, "Sr": 0.02}, "threshold_shift_V": -1.4, "largest_force_left_eV_per_angstrom": 0.078, "dopants": {"Mg": {"effective_coordination_number": 4.36, "oxygen_bond_angstrom": 2.037, "share_of_its_oxygens_on_Si": 0.44, "share_of_its_oxygens_on_Hf": 0.56}, "Sr": {"effective_coordination_number": 4.98, "oxygen_bond_angstrom": 2.529, "share_of_its_oxygens_on_Si": 0.3, "share_of_its_oxygens_on_Hf": 0.74}}, "Si_O_Si_bridges": 43, "oxygens_on_one_Si": 9, "O_O_bonds": 0}, "structure_from_the_learned_potentials": {"cell_angstrom": [10.5, 10.5, 29.0], "elements": "O Si Si Si O O O Si O O O Si Si O Si O Si Si Si O Si O O Si O O O Si Si O O O O O Si O O Si O O Si O O O O Si O O Si O O O O Si O Si O O O Si Si O O Si O O O O O O O O O O O O O O O Hf O O O Hf O O O Hf O O Hf O Hf O O O O Hf O O O Hf O O Hf O O Hf Hf Hf O O O Hf O Hf O O O O O Hf Hf Hf Hf O O O Hf Hf O O Hf O O O Hf Hf Hf O Hf O O O O Mg Sr O O Sr O O Sr O O Mg O Sr Sr Sr", "tags": "0011110000011011100100011010011000111010011111001101010011111000110111101221211111121212122121112112222112212112212122121212211112221222112122211111111111111111", "positions_angstrom": [[3.377, 3.662, 6.118], [4.443, 4.417, 7.102], [7.275, 6.741, 9.248], [4.564, 7.711, 12.118], [6.795, 4.245, 12.734], [5.362, 6.366, 12.472], [4.053, 10.207, 8.567], [3.452, 9.07, 7.564], [10.32, 10.194, 5.932], [0.429, 7.787, 7.215], [9.6, 4.135, 7.43], [3.9, 4.316, 14.641], [4.687, 9.656, 9.991], [0.727, 4.237, 5.474], [5.812, 2.969, 12.512], [7.259, 10.066, 14.301], [1.989, 8.487, 11.206], [1.226, 7.245, 8.563], [0.24, 4.218, 8.548], [1.091, 2.974, 12.111], [5.361, 7.169, 7.046], [0.87, 9.965, 8.387], [9.397, 2.346, 5.441], [7.728, 9.685, 10.195], [0.679, 1.185, 10.29], [4.699, 8.564, 6.66], [6.455, 1.506, 12.684], [9.644, 3.925, 5.843], [10.428, 0.563, 9.062], [5.236, 8.322, 10.788], [8.967, 0.011, 9.565], [4.219, 6.012, 6.979], [7.773, 5.666, 8.074], [6.551, 6.678, 6.054], [1.809, 1.716, 11.302], [5.342, 3.11, 10.955], [10.265, 3.899, 10.048], [0.819, 9.331, 6.887], [4.642, 3.177, 13.666], [2.749, 7.837, 8.402], [1.814, 3.294, 6.321], [8.032, 8.136, 9.678], [2.027, 0.766, 12.543], [3.154, 9.566, 10.751], [1.015, 5.547, 11.841], [2.597, 5.563, 12.071], [6.019, 4.172, 6.709], [0.948, 5.666, 8.66], [7.704, 0.452, 13.042], [6.217, 10.306, 9.842], [9.992, 1.498, 7.808], [1.305, 8.707, 12.6], [1.41, 1.772, 5.911], [3.985, 3.466, 10.153], [2.364, 9.515, 6.436], [7.235, 5.285, 6.564], [3.093, 5.38, 13.594], [3.047, 2.164, 10.356], [0.958, 7.89, 10.076], [0.073, 4.189, 11.64], [6.89, 5.81, 12.237], [4.112, 3.984, 8.627], [5.928, 7.349, 8.574], [10.37, 1.303, 6.227], [7.17, 5.897, 10.631], [9.366, 4.336, 12.579], [1.483, 3.366, 7.919], [7.83, 9.753, 11.82], [9.127, 1.193, 12.944], [3.052, 7.115, 11.56], [3.317, 4.667, 10.984], [8.346, 4.826, 5.448], [1.741, 8.645, 15.914], [3.475, 5.371, 21.742], [10.473, 0.12, 21.738], [9.205, 0.587, 17.046], [6.973, 7.898, 21.551], [2.152, 0.916, 15.103], [5.307, 1.393, 19.927], [3.426, 7.573, 19.417], [3.571, 1.301, 17.517], [4.407, 9.112, 18.638], [2.668, 3.723, 15.47], [10.474, 3.897, 23.127], [4.343, 9.625, 15.778], [8.722, 2.604, 23.499], [5.169, 3.75, 18.856], [1.724, 1.234, 22.021], [1.816, 8.559, 18.607], [5.223, 7.856, 23.507], [3.475, 3.896, 23.124], [8.762, 6.768, 19.753], [5.226, 1.233, 22.021], [6.695, 6.69, 17.35], [1.721, 6.448, 20.034], [9.751, 9.35, 18.841], [3.472, 2.645, 21.538], [10.344, 0.824, 18.944], [8.086, 4.083, 18.331], [1.728, 5.044, 23.558], [3.474, 0.118, 21.735], [8.724, 6.489, 22.038], [1.723, 2.603, 23.492], [2.441, 3.576, 18.212], [1.726, 2.269, 16.63], [8.724, 10.3, 23.555], [10.475, 5.373, 21.746], [5.171, 5.474, 17.827], [10.473, 9.153, 23.134], [3.036, 9.777, 17.25], [1.195, 0.315, 17.431], [5.224, 2.602, 23.493], [10.466, 2.649, 21.54], [0.45, 1.229, 13.904], [5.224, 5.042, 23.557], [0.097, 7.63, 19.42], [10.465, 7.9, 21.552], [8.721, 7.857, 23.513], [0.046, 2.514, 15.35], [6.973, 2.646, 21.539], [9.021, 4.783, 15.933], [8.723, 1.236, 22.024], [6.909, 2.609, 19.307], [5.226, 6.485, 22.035], [6.975, 3.896, 23.126], [6.97, 1.786, 17.563], [5.182, 6.534, 19.76], [0.092, 6.131, 18.009], [10.294, 9.452, 16.491], [3.474, 9.152, 23.13], [6.976, 5.372, 21.743], [1.725, 10.299, 23.552], [8.7, 2.613, 16.662], [5.223, 10.298, 23.553], [1.721, 7.857, 23.505], [8.726, 5.044, 23.559], [8.649, 5.976, 17.42], [3.553, 2.314, 19.263], [6.974, 9.151, 23.133], [1.707, 1.384, 19.891], [1.724, 6.486, 22.035], [6.975, 0.118, 21.738], [3.472, 7.896, 21.55], [8.633, 1.451, 19.886], [7.772, 6.564, 13.317], [2.751, 9.58, 14.298], [0.491, 4.207, 19.548], [7.603, 2.654, 15.053], [0.011, 2.601, 17.912], [5.656, 1.248, 15.613], [4.281, 8.619, 13.352], [3.508, 6.466, 17.695], [6.086, 8.024, 15.065], [9.168, 7.78, 16.372], [4.903, 5.062, 15.671], [8.35, 4.225, 14.163], [10.278, 10.001, 14.606], [1.658, 6.164, 16.219], [9.503, 8.218, 13.212], [6.909, 8.597, 19.24]]}, "structure_after_r2SCAN": {"cell_angstrom": [10.5, 10.5, 29.0], "elements": "O Si Si Si O O O Si O O O Si Si O Si O Si Si Si O Si O O Si O O O Si Si O O O O O Si O O Si O O Si O O O O Si O O Si O O O O Si O Si O O O Si Si O O Si O O O O O O O O O O O O O O O Hf O O O Hf O O O Hf O O Hf O Hf O O O O Hf O O O Hf O O Hf O O Hf Hf Hf O O O Hf O Hf O O O O O Hf Hf Hf Hf O O O Hf Hf O O Hf O O O Hf Hf Hf O Hf O O O O Mg Sr O O Sr O O Sr O O Mg O Sr Sr Sr", "tags": "0011110000011011100100011010011000111010011111001101010011111000110111101221211111121212122121112112222112212112212122121212211112221222112122211111111111111111", "positions_angstrom": [[3.377, 3.662, 6.118], [4.443, 4.417, 7.102], [7.294, 6.753, 9.231], [4.609, 7.611, 12.056], [6.874, 4.18, 12.641], [5.328, 6.194, 12.256], [4.053, 10.207, 8.567], [3.452, 9.07, 7.564], [10.32, 10.194, 5.932], [0.429, 7.787, 7.215], [9.6, 4.135, 7.43], [3.958, 4.256, 14.544], [4.71, 9.649, 9.99], [0.727, 4.237, 5.474], [5.872, 2.922, 12.415], [7.285, 10.083, 14.263], [2.026, 8.455, 11.197], [1.226, 7.245, 8.563], [0.24, 4.218, 8.548], [1.111, 2.988, 12.074], [5.361, 7.169, 7.046], [0.87, 9.965, 8.387], [9.397, 2.346, 5.441], [7.744, 9.677, 10.18], [0.674, 1.238, 10.252], [4.699, 8.564, 6.66], [6.497, 1.455, 12.573], [9.644, 3.925, 5.843], [10.428, 0.563, 9.062], [5.283, 8.322, 10.78], [8.975, 0.018, 9.561], [4.219, 6.012, 6.979], [7.773, 5.666, 8.074], [6.551, 6.678, 6.054], [1.818, 1.728, 11.26], [5.397, 3.076, 10.864], [10.257, 3.905, 10.04], [0.819, 9.331, 6.887], [4.684, 3.143, 13.538], [2.749, 7.837, 8.402], [1.814, 3.294, 6.321], [8.055, 8.152, 9.611], [2.027, 0.727, 12.454], [3.183, 9.53, 10.735], [1.056, 5.558, 11.797], [2.633, 5.54, 12.03], [6.019, 4.172, 6.709], [0.948, 5.666, 8.66], [7.753, 0.429, 12.991], [6.236, 10.303, 9.826], [9.992, 1.498, 7.808], [1.374, 8.634, 12.614], [1.41, 1.772, 5.911], [4.008, 3.426, 10.131], [2.364, 9.515, 6.436], [7.235, 5.285, 6.564], [3.123, 5.362, 13.557], [3.071, 2.127, 10.318], [0.961, 7.894, 10.073], [0.102, 4.212, 11.619], [6.903, 5.756, 12.178], [4.112, 3.984, 8.627], [5.928, 7.349, 8.574], [10.37, 1.303, 6.227], [7.28, 5.897, 10.599], [9.404, 4.46, 12.554], [1.483, 3.366, 7.919], [7.874, 9.702, 11.799], [9.161, 1.192, 12.857], [3.086, 7.075, 11.478], [3.321, 4.601, 10.968], [8.346, 4.826, 5.448], [1.783, 8.573, 15.834], [3.565, 5.322, 21.598], [10.564, 0.071, 21.595], [9.274, 0.533, 16.925], [7.064, 7.85, 21.408], [2.186, 0.813, 15.013], [5.382, 1.345, 19.787], [3.513, 7.527, 19.29], [3.623, 1.258, 17.398], [4.496, 9.066, 18.518], [2.737, 3.616, 15.342], [10.565, 3.848, 22.984], [4.399, 9.586, 15.688], [8.813, 2.554, 23.355], [5.243, 3.701, 18.731], [1.814, 1.185, 21.878], [1.903, 8.544, 18.533], [5.314, 7.807, 23.363], [3.565, 3.847, 22.981], [8.859, 6.695, 19.605], [5.316, 1.184, 21.878], [6.784, 6.655, 17.233], [1.813, 6.387, 19.883], [9.824, 9.276, 18.682], [3.563, 2.596, 21.394], [10.424, 0.765, 18.84], [8.144, 4.037, 18.197], [1.818, 4.995, 23.415], [3.564, 0.069, 21.592], [8.814, 6.44, 21.895], [1.814, 2.554, 23.348], [2.501, 3.536, 18.084], [1.777, 2.2, 16.532], [8.815, 10.251, 23.412], [10.565, 5.324, 21.602], [5.266, 5.44, 17.736], [10.564, 9.104, 22.99], [3.099, 9.738, 17.157], [1.249, 0.253, 17.33], [5.315, 2.553, 23.35], [10.557, 2.6, 21.397], [0.485, 1.141, 13.834], [5.315, 4.994, 23.413], [0.192, 7.578, 19.291], [10.556, 7.851, 21.409], [8.812, 7.808, 23.37], [0.102, 2.451, 15.248], [7.063, 2.598, 21.395], [9.105, 4.722, 15.82], [8.814, 1.187, 21.88], [6.98, 2.558, 19.186], [5.317, 6.436, 21.891], [7.066, 3.846, 22.983], [7.031, 1.715, 17.454], [5.273, 6.479, 19.621], [0.176, 6.125, 17.839], [10.344, 9.385, 16.386], [3.565, 9.103, 22.987], [7.067, 5.323, 21.6], [1.816, 10.25, 23.409], [8.752, 2.538, 16.561], [5.314, 10.249, 23.41], [1.812, 7.808, 23.362], [8.816, 4.996, 23.416], [8.729, 5.926, 17.286], [3.636, 2.292, 19.144], [7.065, 9.102, 22.989], [1.797, 1.332, 19.75], [1.815, 6.437, 21.892], [7.066, 0.069, 21.595], [3.562, 7.847, 21.406], [8.703, 1.391, 19.749], [7.663, 6.579, 13.301], [2.805, 9.473, 14.238], [0.554, 4.173, 19.406], [7.636, 2.6, 14.959], [0.07, 2.539, 17.81], [5.657, 1.226, 15.533], [4.343, 8.452, 13.339], [3.609, 6.433, 17.562], [6.195, 8.036, 15.061], [9.198, 7.725, 16.164], [4.969, 4.98, 15.571], [8.377, 4.162, 14.104], [10.279, 9.932, 14.503], [1.777, 6.084, 16.088], [9.539, 8.086, 13.214], [7.003, 8.577, 19.12]]}, "run_times": ["melt and quench of 2 cells with the learned potential PET-MAD, 64 runs (160 atoms): 2,063 to 6,401 s each on 4 vCPUs (AMD EPYC, Intel Xeon).", "r²SCAN relaxation, 127 runs (160 atoms): 87 to 799 s each on 16 vCPUs (AMD EPYC, Intel Xeon).", "HSE06 single point, 4 runs (160 atoms): 402 to 529 s each on 16 vCPUs (AMD EPYC)."]}